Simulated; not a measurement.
{"formula": "GaAs", "crystal": "GaAs", "space_group": "F-43m", "property": "how much a point defect lowers the lattice thermal conductivity", "of": {"defect": "Sc on Ga's site", "site": "4a (0, 0, 0)", "charge": 0, "unpaired_electrons": 0, "guest's_distance_from_that_site_in_r²SCAN_Å": 0.0, "masses_amu": {"Sc": 45.0, "Ga": 69.7}, "1e20_per_cm3_as_percent_of_the_atoms": 0.23}, "series": ["Defects on Ga's site in GaAs, at a charge of 0, as scatterers of heat", "Sc on Ga's site in GaAs, at each charge, as a scatterer of heat", "Sc on Ga's site in different crystals, at a charge of 0, as a scatterer of heat"], "method": {"programs": "VASP 6.6.1 for the forces, phono3py 4.13 for three-phonon scattering and the Boltzmann equation, FourPhonon 1.3 for four-phonon scattering, and our own scripts for the sum over the three lowest branches, isotope scattering (by Tamura's formula), relaxations, force constants and T-matrix", "steps": ["The defect's spin and starting structure were taken from a separate search of ours in VASP, among several structures. By that search's energies in r²SCAN, set against HSE06's band edges, this is its stable charge for Fermi levels from 0 to 1.36 eV above the valence-band top, in a gap of 1.36 eV.", "It was relaxed in r²SCAN in supercells of 64 and 216 sites, and from r²SCAN's structure in HSE06 and in PBEsol in 64, each at that method's own lattice constants. Since one k-point can distort a defect in the small supercell, r²SCAN relaxed it there with 4 symmetric ones, and the force that one alone then leaves was taken out of the other two methods' relaxations. Its distances and stretching constants are given for the large supercell in r²SCAN, and for the small one in the other two.", "In each of those, force constants were calculated for the guest and its first neighbours, and for any far-moved or spin-bearing atoms and their neighbours, by moves of ±0.02 Å, with symmetry used for equivalent atoms. In r²SCAN's small supercell that was done for the nearest 17 atoms, out to about the second neighbours, and every method takes the outer ones' part from there. HSE06 and PBEsol take the change from the small supercell to the large one from r²SCAN. Further out, to about 11 Å, the change in the force constants comes from the defect's strain and the pure crystal's third-order constants.", "Each phonon's rate of scattering is the T-matrix's, which holds to all orders for one defect in an endless crystal (after Mingo and others, 2010). It's averaged over the defect's orientations, multiplied by the concentration, and added to the phonon's other rates. A rate that is given for a frequency is a weighted mean over the phonons within about 12% of it, each scaled to it as the fourth power (or within about 20% and as the square, for the pure crystal's). So near a sharp resonance it can be far from the rate at that very frequency. Mass and bonds interfere, so their separate parts don't add up to the whole. A resonance here is a frequency at which one scattering channel's phase shift rises through an odd multiple of π/2, where that channel scatters as strongly as it can. It may be sharp or very broad, and is counted only if the shift goes on by at least 0.1π before it falls back. The shifts are found with the crystal's spectrum smoothed over about 0.2% of its highest frequency, so a resonance that needs a sharper feature of that spectrum, such as a flat band's edge, isn't counted. In 200 tests on coarser grids of frequencies and wavevectors, 96% gave the same result within 3%. In the others the lowest resonance moved by up to 60%, or was found on only one grid.", "The pure crystal was relaxed in each method, at 0 K and with no thermal expansion. HSE06's was relaxed in r²SCAN with the hybrid's change in the forces and stress added, as found in a supercell of 64 atoms.", "Its harmonic force constants come from moving each atom by ±0.02 Å, in r²SCAN in a supercell of 216 atoms. HSE06's and PBEsol's are those, plus the method's own difference from r²SCAN in 64 atoms. Each supercell has one k-point, away from Γ, and a cutoff of 420 eV. The host's Ga has its d shell in the PAW core. The dipoles' long-range part has VASP's Born charges in PBEsol, and the electronic permittivity in r²SCAN from our DFT code. It's multiplied by 1.01 in HSE06 and 0.88 in PBEsol, as fitted to their distant force constants.", "Its third- and fourth-order constants were fitted to the forces in small, randomly shaken supercells, in r²SCAN and in PBEsol. HSE06 has no fit of its own. It takes r²SCAN's, with the third order multiplied by 1.03, the ratio of the two methods' cubic forces in one shaken supercell.", "The conductivity is the lattice's alone, with three-phonon, four-phonon and natural isotope scattering, and is a mean over directions unless one is named. Relaxation times were summed over a mesh of 29,791 wavevectors, except in the three lowest branches, which our own script summed over 6,000 distinct ones that crowd towards Γ. There the three- and four-phonon rates are interpolated, with the three-phonon ones near Γ calculated on meshes two and four times as fine. For longer waves than were calculated, both are taken to fall as the square of the frequency. What the full solution of the Boltzmann equation adds to the relaxation times' result was taken from a mesh of 9,261 wavevectors, and the tunnelling between branches was added."], "known_error": "This method missed our pass mark against measurements at 300 K. For 11 impurities that give few free carriers, r²SCAN's added thermal resistivity is typically off by a factor of 1.6, either way, where the mark was 1.5. The worst three are off by 2.5 to 3, and the conductivity itself typically by 22%. Of 21 pairs of their samples that differ clearly, 15 are in the right order. A twelfth impurity gave no result. The change in the force constants is cut off beyond the nearest atoms, in every method alike. Against r²SCAN's own forces for a frozen sound wave, on ten dopants, that put the bonds' part of the scattering off by about 10% in the middle of the acoustic band, and by a typical factor of 1.5 (2.7 at worst) at the lowest frequencies tested, either way. Against published calculations of 12 defects, r²SCAN's added resistivity is within 40% for nine. For three shallow dopants it's about two to four times smaller than theirs, which we haven't explained."}, "results": {"r²SCAN": {"mean_conductivity_at_300_K_W_per_m_K": {"pure": 43.2, "1e17 per cm³": 43.1, "1e18 per cm³": 42.7, "1e19 per cm³": 39.3, "1e20 per cm³": 26.6, "1e21 per cm³": 12.4}, "defects_per_cm3_that_lower_it_by": {"a tenth": 1.1e+19, "half": 2e+20}, "with_1e20_defects_per_cm3": {"fall_at_300_K_percent": 38, "added_thermal_resistivity_at_300_K_m_K_per_kW": 14, "conductivity_at_300_K_with_part_of_the_scattering_W_per_m_K": {"the change of mass alone": 40.8, "the change of the bonds alone": 26.3}, "other_conductivities_W_per_m_K": {"at 200 K": {"pure": 70.5, "with_defects": 37.3}, "at 400 K": {"pure": 30.7, "with_defects": 20.8}, "at 600 K": {"pure": 19.0, "with_defects": 14.4}, "with boundaries that limit free paths to 20 nm, at 300 K": {"pure": 7.19, "with_defects": 5.95}, "with boundaries that limit free paths to 100 nm, at 300 K": {"pure": 16.6, "with_defects": 11.5}, "with boundaries that limit free paths to 1000 nm, at 300 K": {"pure": 31.2, "with_defects": 18.7}}, "below_which_half_of_the_heat_is_carried_by_relaxation_times_at_300_K": {"frequency_THz": {"pure": 1.8}, "free_path_nm": {"pure": 190}}, "mean_scattering_rates_of_phonons_at_300_K_per_ns": {"0.5 THz": {"by_the_defects": 0.076, "by_their_mass_alone": 0.0014, "by_their_bonds_alone": 0.075, "in_the_pure_crystal": 2.2}, "1 THz": {"by_the_defects": 1.6, "by_their_mass_alone": 0.026, "by_their_bonds_alone": 1.7, "in_the_pure_crystal": 4.8}, "1.5 THz": {"by_the_defects": 17, "by_their_mass_alone": 0.18, "by_their_bonds_alone": 20, "in_the_pure_crystal": 9.0}, "2 THz": {"by_the_defects": 83, "by_their_mass_alone": 1.3, "by_their_bonds_alone": 100, "in_the_pure_crystal": 30}, "3 THz": {"by_the_defects": 34, "by_their_mass_alone": 7.1, "by_their_bonds_alone": 37, "in_the_pure_crystal": 49}, "4 THz": {"by_the_defects": 3.2, "by_their_mass_alone": 1.2, "by_their_bonds_alone": 2.7, "in_the_pure_crystal": 85}}}, "lowest_resonance": "none up to 4.7 THz, below which over 90% of the pure crystal's heat is carried", "the_guest's_neighbours": [{"to": "4 As", "distance_Å": 2.59, "stretching_constant_eV_per_Å2": 6.8}], "Ga's_neighbours_in_the_pure_crystal": [{"to": "4 As", "distance_Å": 2.46, "stretching_constant_eV_per_Å2": 5.9}], "principal_stiffnesses_against_moving_that_atom_alone_eV_per_Å2": {"Sc": [10.2, 10.2, 10.2], "Ga in the pure crystal": [9.6, 9.6, 9.6]}}, "HSE06": {"mean_conductivity_at_300_K_W_per_m_K": {"pure": 46.9, "1e17 per cm³": 46.9, "1e18 per cm³": 46.4, "1e19 per cm³": 42.4, "1e20 per cm³": 28.5, "1e21 per cm³": 13.2}, "defects_per_cm3_that_lower_it_by": {"a tenth": 1.1e+19, "half": 2e+20}, "with_1e20_defects_per_cm3": {"fall_at_300_K_percent": 39, "added_thermal_resistivity_at_300_K_m_K_per_kW": 14, "conductivity_at_300_K_with_part_of_the_scattering_W_per_m_K": {"the change of mass alone": 44.3, "the change of the bonds alone": 28.2}, "other_conductivities_W_per_m_K": {"at 200 K": {"pure": 76.5, "with_defects": 39.9}, "at 400 K": {"pure": 33.4, "with_defects": 22.3}, "at 600 K": {"pure": 20.8, "with_defects": 15.5}, "with boundaries that limit free paths to 20 nm, at 300 K": {"pure": 7.42, "with_defects": 6.12}, "with boundaries that limit free paths to 100 nm, at 300 K": {"pure": 17.3, "with_defects": 12.0}, "with boundaries that limit free paths to 1000 nm, at 300 K": {"pure": 33.3, "with_defects": 19.7}}, "below_which_half_of_the_heat_is_carried_by_relaxation_times_at_300_K": {"frequency_THz": {"pure": 1.8}, "free_path_nm": {"pure": 220}}, "mean_scattering_rates_of_phonons_at_300_K_per_ns": {"0.5 THz": {"by_the_defects": 0.072, "by_their_mass_alone": 0.0013, "by_their_bonds_alone": 0.071, "in_the_pure_crystal": 1.9}, "1 THz": {"by_the_defects": 1.5, "by_their_mass_alone": 0.024, "by_their_bonds_alone": 1.5, "in_the_pure_crystal": 4.4}, "1.5 THz": {"by_the_defects": 15, "by_their_mass_alone": 0.17, "by_their_bonds_alone": 18, "in_the_pure_crystal": 7.9}, "2 THz": {"by_the_defects": 87, "by_their_mass_alone": 1.2, "by_their_bonds_alone": 110, "in_the_pure_crystal": 27}, "3 THz": {"by_the_defects": 34, "by_their_mass_alone": 7.3, "by_their_bonds_alone": 38, "in_the_pure_crystal": 50}, "4 THz": {"by_the_defects": 2.9, "by_their_mass_alone": 1.2, "by_their_bonds_alone": 2.5, "in_the_pure_crystal": 70}}}, "lowest_resonance": "none up to 4.8 THz, below which over 90% of the pure crystal's heat is carried", "the_guest's_neighbours": [{"to": "4 As", "distance_Å": 2.59, "stretching_constant_eV_per_Å2": 7.0}], "Ga's_neighbours_in_the_pure_crystal": [{"to": "4 As", "distance_Å": 2.45, "stretching_constant_eV_per_Å2": 6.1}], "principal_stiffnesses_against_moving_that_atom_alone_eV_per_Å2": {"Sc": [10.3, 10.3, 10.3], "Ga in the pure crystal": [10.0, 10.0, 10.0]}}, "PBEsol": {"mean_conductivity_at_300_K_W_per_m_K": {"pure": 36.9, "1e17 per cm³": 36.9, "1e18 per cm³": 36.3, "1e19 per cm³": 32.4, "1e20 per cm³": 21.7, "1e21 per cm³": 10.8}, "defects_per_cm3_that_lower_it_by": {"a tenth": 7.6e+18, "half": 1.9e+20}, "with_1e20_defects_per_cm3": {"fall_at_300_K_percent": 41, "added_thermal_resistivity_at_300_K_m_K_per_kW": 19, "conductivity_at_300_K_with_part_of_the_scattering_W_per_m_K": {"the change of mass alone": 35.4, "the change of the bonds alone": 21.6}, "other_conductivities_W_per_m_K": {"at 200 K": {"pure": 61.0, "with_defects": 30.9}, "at 400 K": {"pure": 26.2, "with_defects": 16.9}, "at 600 K": {"pure": 16.1, "with_defects": 11.6}, "with boundaries that limit free paths to 20 nm, at 300 K": {"pure": 6.14, "with_defects": 5.0}, "with boundaries that limit free paths to 100 nm, at 300 K": {"pure": 13.6, "with_defects": 9.17}, "with boundaries that limit free paths to 1000 nm, at 300 K": {"pure": 25.8, "with_defects": 14.6}}, "below_which_half_of_the_heat_is_carried_by_relaxation_times_at_300_K": {"frequency_THz": {"pure": 1.6}, "free_path_nm": {"pure": 250}}, "mean_scattering_rates_of_phonons_at_300_K_per_ns": {"0.5 THz": {"by_the_defects": 0.13, "by_their_mass_alone": 0.0017, "by_their_bonds_alone": 0.13, "in_the_pure_crystal": 1.9}, "1 THz": {"by_the_defects": 3.4, "by_their_mass_alone": 0.034, "by_their_bonds_alone": 3.4, "in_the_pure_crystal": 5.0}, "1.5 THz": {"by_the_defects": 55, "by_their_mass_alone": 0.29, "by_their_bonds_alone": 75, "in_the_pure_crystal": 11}, "2 THz": {"by_the_defects": 83, "by_their_mass_alone": 2.1, "by_their_bonds_alone": 85, "in_the_pure_crystal": 44}, "3 THz": {"by_the_defects": 37, "by_their_mass_alone": 8.5, "by_their_bonds_alone": 40, "in_the_pure_crystal": 70}, "4 THz": {"by_the_defects": 3.8, "by_their_mass_alone": 1.2, "by_their_bonds_alone": 3.6, "in_the_pure_crystal": 130}}}, "lowest_resonance": "none up to 4.3 THz, below which over 90% of the pure crystal's heat is carried", "the_guest's_neighbours": [{"to": "4 As", "distance_Å": 2.58, "stretching_constant_eV_per_Å2": 6.7}], "Ga's_neighbours_in_the_pure_crystal": [{"to": "4 As", "distance_Å": 2.46, "stretching_constant_eV_per_Å2": 5.9}], "principal_stiffnesses_against_moving_that_atom_alone_eV_per_Å2": {"Sc": [9.6, 9.6, 9.6], "Ga in the pure crystal": [9.3, 9.3, 9.3]}}}, "agreement": "At 300 K, 1e20 of these defects per cm³ lower the mean conductivity by 38% in r²SCAN, 39% in HSE06 and 41% in PBEsol. So the methods roughly agree on the added resistivity, whose largest value is 1.38 times the smallest. Beside that of the Ga that it replaces, the guest's mean stiffness is 7% higher in r²SCAN, 3% higher in HSE06 and 3% higher in PBEsol. In every method the change of the bonds alone scatters more than that of mass. None of them has a resonance in the range that was searched.", "structure": {"host": {"cell_in_Å": {"r²SCAN": {"a": 5.672}, "HSE06": {"a": 5.667}, "PBEsol": {"a": 5.683}}, "sites_in_r²SCAN": [["Ga", "4a", 0.0, 0.0, 0.0], ["As", "4c", 0.25, 0.25, 0.25]], "starting_structure": "a measured one from the Crystallography Open Database"}, "the_guest's_place_in_r²SCAN_as_fractions_of_the_cell": [0.0, 0.0, 0.0], "nearby_atoms_in_r²SCAN_in_Å_from_the_guest_with_x_along_a_and_y_in_the_plane_of_a_and_b": [["Sc", 0.0, 0.0, 0.0], ["As", 1.5, 1.5, 1.5], ["As", -1.5, -1.5, 1.5], ["As", -1.5, 1.5, -1.5], ["As", 1.5, -1.5, -1.5], ["Ga", 2.87, 2.87, 0.01], ["Ga", -2.87, -2.87, 0.01], ["Ga", -2.87, 0.01, -2.87], ["Ga", -0.01, 2.87, -2.87], ["Ga", 2.87, 0.01, 2.87], ["Ga", -0.01, -2.87, 2.87], ["Ga", 2.87, -2.87, -0.01], ["Ga", 0.01, -2.87, -2.87], ["Ga", 2.87, -0.01, -2.87], ["Ga", -2.87, 2.87, -0.01], ["Ga", -2.87, -0.01, 2.87], ["Ga", 0.01, 2.87, 2.87]]}, "notes": {"on all the methods": ["These values are for this defect alone, spread at random, with no clusters or precipitates. The higher concentrations may be far more than the crystal can dissolve.", "Spin–orbit coupling is left out.", "In r²SCAN, the added resistivity at 1e20 per cm³ changes by 1% without the finest mesh of wavevectors, by relaxation times, and by 4.6% if the second neighbours' own force constants come from the strain alone.", "In the small supercell, one k-point leaves a force of up to 0.11 eV/Å in r²SCAN on the structure that was relaxed with several. So the defect feels its periodic images strongly there, and the other methods' differences from r²SCAN are less sure.", "The pure crystal's own force constants and scattering rates were calculated once beforehand, in 113 core-hours, which the runs below leave out."], "on r²SCAN": ["Left free, it lost some of the symmetry of r²SCAN's structure in the small supercell, but gained under 1 meV by that. The single k-point lacks that symmetry too and is the likely cause, so it was relaxed again with the symmetry held, and that is the structure used."], "on PBEsol": ["Left free, it lost some of the symmetry of r²SCAN's structure in the small supercell, but gained under 1 meV by that. The single k-point lacks that symmetry too and is the likely cause, so it was relaxed again with the symmetry held, and that is the structure used."]}, "run_times": ["r²SCAN relaxation in VASP, 3 runs (64 to 216 atoms): 351 to 845 s each on 32 vCPUs (AMD EPYC).", "r²SCAN relaxation in VASP (64 atoms): 71 s on 16 vCPUs (AMD EPYC).", "r²SCAN force constants in VASP (64 atoms): 691 s on 16 vCPUs (AMD EPYC).", "the change in the force constants, and the supercell's stability, 4 runs: 1 to 2 s each on 4 vCPUs (AMD EPYC, Intel Xeon).", "r²SCAN force constants in VASP, 2 runs (216 atoms): 1,790 to 1,836 s each on 32 vCPUs (AMD EPYC).", "the T-matrix, and the Boltzmann equation in phono3py, 3 runs: 383 to 665 s each on 16 vCPUs (AMD EPYC).", "the scattering's phase shifts, for any resonances, 3 runs: 78 to 96 s each on 16 vCPUs (AMD EPYC).", "HSE06 relaxation in VASP (64 atoms): 268 s on 16 vCPUs (AMD EPYC).", "HSE06 force constants in VASP (64 atoms): 1,359 s on 16 vCPUs (AMD EPYC).", "PBEsol relaxation in VASP, 2 runs (64 atoms): 67 to 68 s each on 16 vCPUs (AMD EPYC, Intel Xeon).", "PBEsol force constants in VASP (64 atoms): 150 s on 16 vCPUs (Intel Xeon)."]}